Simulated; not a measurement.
{"formula": "C3H16N2O8P2", "space_group": "C2/c", "property": "refractive index and optical absorption", "method": {"name": "r²SCAN+rVV10 by independent particles, moved to HSE06's gap, without excitons, local fields, phonons or spin–orbit coupling", "program": "dft", "known_error": "In our tests on three crystals of molecules or rare-gas atoms the refractive index was 6 to 9% too high, partly because their relaxed cells are denser than the measured ones."}, "notes": ["The onsets rest on HSE06's gap, which is too narrow in such crystals, and leave out excitons, which lower a real edge and so take back much of that error, or reverse it. In our two tests, that gap lay 0.3 and 0.4 eV above the measured edge of absorption.", "The remaining notes are on the crystal's structure and ground state.", "In a crystal of molecules, the gap in r²SCAN+rVV10 was typically 35 to 45% narrower than by G₀W₀ in our tests."], "structure": {"cell": {"a": 18.473, "b": 4.474, "c": 14.645, "beta": 127.13}, "sites": [["C", "4e", 0, 0.1393, 0.25], ["C", "8f", 0.0835, 0.3304, 0.2972], ["H", "8f", -0.009, 0.2223, 0.943], ["H", "8f", 0.0118, -0.0046, 0.3182], ["H", "8f", 0.0751, 0.4702, 0.2303], ["H", "8f", 0.0974, 0.4725, 0.3666], ["H", "8f", 0.1566, 0.3896, 0.6498], ["H", "8f", 0.1576, 0.0146, 0.2803], ["H", "8f", 0.177, 0.0106, 0.4104], ["H", "8f", 0.2215, 0.2797, 0.3786], ["P", "8f", 0.1374, 0.1575, 0.0776], ["O", "8f", 0.0506, 0.3148, 0.9706], ["O", "8f", 0.1072, 0.084, 0.6222], ["O", "8f", 0.1881, 0.4099, 0.1711], ["O", "8f", 0.1976, 0.048, 0.0477], ["N", "8f", 0.1649, 0.1411, 0.3441]], "relaxed_in": "r²SCAN+rVV10", "starting_structure": "a measured one from the Crystallography Open Database"}, "values": {"refractive_index_at_long_wavelengths": 1.56, "electronic_permittivity": 2.45, "refractive_index_at_589_nm": 1.57, "refractive_index_at_589_nm_by_polarisation": {"at 22° from c": 1.56, "along b": 1.58, "at 15° from a": 1.58}, "birefringence_at_long_wavelengths": 0.021, "birefringence_at_589_nm": 0.022, "abbe_number": 87, "onset_of_direct_absorption_at_1_per_μm_eV": 8.42, "onset_above_band_gap_eV": 0.73, "onset_of_direct_absorption_at_10_per_μm_eV": 9.14, "direct_absorption_at_589_nm_per_μm": 0, "efficiency_of_an_ideal_solar_cell_0.5_μm_thick_by_direct_absorption_percent": 0.0}, "ground_state": {"method": "r²SCAN+rVV10", "program": "dft", "energy_above_hull_meV_per_atom": 39, "magnetic_order": "none"}, "notes_on_the_results": {"notes": ["Every transition is moved up by 1.32 eV, which makes the least direct gap 7.75 eV, as in HSE06. The band gap in HSE06 is 7.69 eV, and without phonons nothing is absorbed between the two.", "The transition across r²SCAN+rVV10's least direct gap, at Γ, is weak: its Kane energy 2|p|²/m is 0.06 eV, as a mean over polarisations. That is summed over the 2 transitions within about 0.03 eV of the lowest. The first transition at that point whose mean Kane energy is 1 eV or more lies 1.16 eV higher.", "Direct absorption that is under 1 per μm, but can still matter in a thick piece, begins at the least direct gap of 7.75 eV.", "Some polarisation reaches 1 per μm at 8.26 eV, and at 8.68 eV all of them do, a spread of 0.42 eV. The first polarisation lies at 18° from a and the last at 61° from a, 79° apart."]}, "run_times": {"this_property": ["HSE06 single point with band energies (62 atoms, 24 k-points, bands at 3 k-points): 24 s on 32 vCPUs (AMD EPYC).", "r²SCAN+rVV10 single point with independent-particle optics (62 atoms, 40 k-points, 20-point k-mesh for the optics, 234 bands, k·p interpolation between the k-points): 40 s on 16 vCPUs (AMD EPYC).", "r²SCAN+rVV10 single point with independent-particle optics (62 atoms, 40 k-points, 1 k-point for the optics, 99 empty bands): 31 s on 16 vCPUs (Intel Xeon).", "Together these used 32 vCPU-minutes."]}}